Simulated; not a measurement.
{"formula": "YNi2Cu3", "space_group": "P6/mmm", "property": "electron–phonon coupling and superconductivity", "method": {"name": "Harmonic phonons and their coupling to the electrons by linear response in r²SCAN, without spin–orbit coupling, and then the isotropic Eliashberg equations, with an assumed μ* of 0.13, the conventional value (arXiv:cond-mat/9604124), which we take at the phonons' root mean square energy", "program": "dft", "known_error": "In our tests on 39 superconductors it gave 0.3 to 5.5 times the measured transition temperature, and typically 1.3 times, on 20 its λ was typically 1.5 times the value inferred from experiment, and a few metals that hardly superconduct, or don't, got transitions of up to 12 K."}, "notes": ["The mesh of phonons stands for a supercell 12 Å wide. The electrons' smearing of 0.4 eV, with which the phonons were calculated, can hide a weak charge-density wave. For the sums over the Fermi surface, the phonons and their coupling were interpolated onto a much denser mesh.", "A transition temperature of zero means that none was found down to 0.1 K."], "caution": "Some of these results are doubtful; see the notes after them.", "values": {"electron_phonon_coupling_lambda": 0.14, "lambda_by_the_element_that_moves": {"Y": 0.03, "Ni": 0.05, "Cu": 0.06}, "three_lowest_branches_share_of_lambda_percent": 27, "most_strongly_coupled_share_of_the_zone_that_gives_half_of_lambda_percent": 38, "superconducting_temperature_K": 0.0, "superconducting_temperature_at_other_mu_star_K": {"0.10": 0, "0.16": 0}, "superconducting_temperature_anisotropic_K": 0.0, "sommerfeld_coefficient_with_phonon_enhancement_mJ_per_K2_per_mol_of_formula_units": 5.0, "states_of_both_spins_at_fermi_level_per_eV_per_atom": 0.31, "plasma_energy_eV": 4.1, "root_mean_square_fermi_speed_1e6_m_per_s": 0.54, "coupling_weighted_logarithmic_mean_phonon_energy_meV": 16, "coupling_weighted_root_mean_square_phonon_energy_meV": 18, "lambda_times_mean_square_phonon_energy_meV2": 48, "phonon_energy_below_which_half_of_lambda_lies_meV": 16, "highest_phonon_energy_meV": 40}, "structure": {"cell": {"a": 4.898, "c": 4.008}, "sites": [["Y", "1a", 0, 0, 0], ["Ni", "2c", "1/3", "2/3", 0], ["Cu", "3g", 0.5, 0, 0.5]], "relaxed_in": "r²SCAN", "starting_structure": "a calculated one from the Open Quantum Materials Database"}, "ground_state": {"method": "r²SCAN", "program": "dft", "energy_above_hull_meV_per_atom": 0, "magnetic_order": "none"}, "notes_on_the_results": {"notes": ["The density of states is averaged over much less than 0.1 eV, and a mean over that range differs from it.", "With an eighth of the points on the mesh for the Fermi surface, λ comes out 1% lower. The full mesh's density of states is within 3% of the converged one. The phonons' own mesh wasn't refined. The phonons were calculated directly at none of the wavevectors that would double the primitive cell, so an instability there could be missed."]}, "run_times": {"this_property": ["r²SCAN single point, 2 runs (6 atoms): 6 s (150 k-points) and 17 s (1,200 k-points) on 4 vCPUs (Intel Xeon).", "r²SCAN relaxation (6 atoms, 576 k-points, 2 steps): 12 s on 4 vCPUs (Intel Xeon).", "r²SCAN DFPT electron–phonon coupling with its ground state, Boltzmann resistivity and Eliashberg equations (6 atoms, 9×9×9 k-mesh, 3×3×3 q-mesh, 20×20×20 fine k- and q-mesh): 4.8 min on 60 vCPUs (Intel Xeon).", "Together these used 4.8 vCPU-hours."]}}